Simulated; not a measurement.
{"formula": "Ca2Pd4AuSn3", "space_group": "P-4m2", "property": "relaxed structure and formation energy", "method": {"name": "r²SCAN", "program": "dft", "known_error": "On alloys and other crystals with few anions or none in our tests, it missed measured formation enthalpies by 0.05 eV per atom and volumes by 1.5% on average. Its competing phases and elements may have used any of our builds. Put on one zero, their energies agreed within 0.13 meV per atom in nine of ten, but about one magnetic run in fifty ended in another state."}, "notes": ["A learned potential took the relaxation's first steps, and DFT finished it. No distortion of lower symmetry was looked for, except any that an order of spins or orbitals brings, so the crystal may be unstable against one.", "The values with spin–orbit coupling rest on a further run, with no atom moved. All the others leave it out.", "The hull is built from a list of measured and predicted phases of these elements, in the same method. Most of those were relaxed by a learned potential and then loosely by DFT, which in a few left the potential's cell as it was.", "In our tests the cohesive energies of 22 transition metals missed by 0.4 eV per atom on average, and a compound carries its elements' errors in proportion.", "The states at the Fermi level are averaged over about 0.1 eV.", "A label such as Pd1 counts that element's sites, in the structure's order.", "The formation energy is relative to fcc Ca, fcc Pd (ferromagnetic in r²SCAN, unlike the real metal; the moments lower that metal by about 10 meV per Pd atom), fcc Au and grey Sn.", "Our list of phases has no other structure of this formula, so none was compared.", "r²SCAN puts grey tin, the reference for Sn, about 0.1 eV per atom too far below white tin, the metal (against the real difference in Mehl et al., arXiv:2010.07168). So a metal's formation energy can be about 0.1 eV too high for each Sn atom, as our fit to measured intermetallics also finds, with a wide scatter. That changes its energy above the hull only where elemental Sn is a competing phase."], "structure": {"cell": {"a": 4.267, "c": 11.799}, "sites": [["Ca", "2g", 0, 0.5, 0.2661], ["Pd", "1a", 0, 0, 0], ["Pd", "1b", 0.5, 0.5, 0], ["Pd", "2g", 0, 0.5, 0.6486], ["Au", "1c", 0.5, 0.5, 0.5], ["Sn", "1d", 0, 0, 0.5], ["Sn", "2g", 0, 0.5, 0.8672]], "relaxed_in": "r²SCAN", "before_relaxation": {"source": "a calculated one from the Alexandria database", "space_group": "P-4m2", "cell": {"a": 4.375, "c": 11.568}, "sites": [["Ca", "2g", 0, 0.5, 0.2627], ["Pd", "1a", 0, 0, 0], ["Pd", "1b", 0.5, 0.5, 0], ["Pd", "2g", 0, 0.5, 0.6455], ["Au", "1c", 0.5, 0.5, 0.5], ["Sn", "1d", 0, 0, 0.5], ["Sn", "2g", 0, 0.5, 0.8691]]}}, "values": {"formation_energy_eV_per_atom": -0.655, "energy_above_hull_meV_per_atom": 63, "cohesive_energy_eV_per_atom": 4.03, "band_gap_eV": 0.0, "states_at_fermi_level_per_eV_per_atom": 0.48, "unenhanced_sommerfeld_coefficient_mJ_per_K2_per_mol_of_atoms": 1.12, "density_g_per_cm3": 8.19, "volume_Å3_per_atom": 21.48, "magnetic_order": "none", "formation_energy_with_spin_orbit_eV_per_atom": -0.652, "band_gap_with_spin_orbit_eV": 0.0, "states_at_fermi_level_with_spin_orbit_per_eV_per_atom": 0.48, "dimensions_of_bonding": 3, "is_polar": false, "nearest_neighbours_Å": {"Pd–Sn": 2.58, "Pd–Au": 2.76, "Ca–Pd": 3.18}, "neighbours": {"Ca": "8 Pd (4 at 3.18 and 4 at 3.80 Å), 6 Sn (4 at 3.40 and 2 at 3.49 Å) and 2 Au at 3.49 Å", "Pd1 and Pd2": "4 Sn at 2.65 Å, 4 Pd at 3.02 Å and 4 Ca at 3.80 Å", "Pd3": "3 Sn (1 at 2.58 and 2 at 2.76 Å), 2 Au at 2.76 Å and 4 Ca at 3.18 Å", "Au": "4 Pd at 2.76 Å, 4 Sn at 3.02 Å and 4 Ca at 3.49 Å [distorted cuboctahedron]", "Sn1": "4 Pd at 2.76 Å, 4 Au at 3.02 Å and 4 Ca at 3.49 Å [distorted cuboctahedron]", "Sn2": "5 Pd (1 at 2.58 and 4 at 2.65 Å) and 4 Ca at 3.40 Å"}, "lowest_mixture_of_other_formulas": [{"formula": "CaPd3Sn2", "space_group": "Pnma", "share_of_atoms": 0.8, "formation_energy_eV_per_atom": -0.701, "structure_is_by_analogy": true}, {"formula": "CaAu2", "space_group": "Imma", "share_of_atoms": 0.1, "formation_energy_eV_per_atom": -0.763, "structure_is_from": "the Materials Project"}, {"formula": "CaAuSn", "space_group": "Pnma", "share_of_atoms": 0.1, "formation_energy_eV_per_atom": -0.802, "structure_is_from": "the Materials Project"}], "energy_above_that_mixture_meV_per_atom": 63}, "notes_on_the_results": {"notes": ["No lower state came from starting with parallel or opposed spins."]}, "run_times": {"relaxation_and_ground_state": ["The learned potential PET-MAD, first guess at the structure, which DFT may not use (10 atoms): 13 s on 4 vCPUs (AMD EPYC).", "r²SCAN single point, 11 runs: from 18 s (10 atoms, 144 k-points, light settings) to 2.5 min (20 atoms, 72 k-points, spin-polarised, light settings) on 4 vCPUs (Intel Xeon), summing to 7.5 min.", "r²SCAN single point (20 atoms, 72 k-points, spin-polarised, light settings): 23 s on 16 vCPUs (AMD EPYC).", "r²SCAN relaxation (10 atoms, 196 k-points, 4 steps): 10 s on 16 vCPUs (AMD EPYC).", "r²SCAN single point with band energies (10 atoms, 196 k-points, bands at 121 k-points): 15 s on 16 vCPUs (AMD EPYC).", "r²SCAN single point with density of states (10 atoms, 147 k-points, 1,176-point k-mesh for the density of states): 12 s on 16 vCPUs (AMD EPYC).", "r²SCAN+SOC single point with density of states (10 atoms, 147 k-points, 1,176-point k-mesh for the density of states): 53 s on 16 vCPUs (AMD EPYC).", "Together these used 61 vCPU-minutes."]}}